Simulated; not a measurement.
{"formula": "Cs2HgTaBr6", "space_group": "Pmmn", "property": "magnetic ground state among collinear orders", "method": {"name": "r²SCAN+rVV10", "program": "dft", "known_error": "On insulators without a U in our tests, it told rightly whether a magnet has a net moment or is an antiferromagnet in 124 of 135, missed measured ordered moments by 0.4 μB on average, and gave an order to 9 of 22 that really have none. Its competing phases and elements may have used any of our builds. Put on one zero, their energies agreed within 0.13 meV per atom in nine of ten, but about one magnetic run in fifty ended in another state."}, "notes": ["The moments are spins alone, and a site's is that within a sphere whose radius is about 0.4 of its atom's shortest bond. That holds only a third to three quarters of a 4d or 5d ion's spin.", "The values with spin–orbit coupling rest on a further run, with no atom moved and the spins started along c. All the others leave it out.", "Without a U, the gap in r²SCAN+rVV10 of a compound with moments on an open d shell can be several times too narrow.", "The magnetic orders were compared without spin–orbit coupling, which is strong on Ta, and can change which is lowest."], "caution": "Some of these results are doubtful; see the notes after them.", "values": {"magnetic_order": "antiferromagnetic", "kind_of_order_is_decided_in_this_method": false, "net_moment_μB_per_formula_unit": 0.0, "site_moments_μB": {"Ta": [0.6, -0.6]}, "with_spin_orbit": {"sizes_of_spin_moments_μB": {"Ta": 0.59}}, "without_it_on_the_same_k_points": {"sizes_of_spin_moments_μB": {"Ta": 0.6}}, "list_of_orders": [{"order": "the ground state's order (spins opposed in all of the Ta–Ta pairs at 7.42 Å, half at 7.65 Å and half at 9.12 Å)", "energy_meV_per_magnetic_atom": -0.6}, {"order": "parallel spins", "energy_meV_per_magnetic_atom": 0}, {"order": "spins opposed in none of the Ta–Ta pairs at 7.42 Å, none at 7.65 Å and all at 9.12 Å", "energy_meV_per_magnetic_atom": 0.1}, {"order": "spins opposed in none of the Ta–Ta pairs at 7.42 Å, half at 7.65 Å and half at 9.12 Å", "energy_meV_per_magnetic_atom": 0.3}]}, "structure": {"origin_choice": 2, "cell": {"a": 7.424, "b": 11.367, "c": 9.622}, "sites": [["Cs", "4e", 0.25, 0.0082, 0.1968], ["Hg", "2a", 0.25, 0.25, 0.6717], ["Ta", "2b", 0.25, 0.75, 0.8168], ["Br", "4e", 0.25, 0.5227, 0.8211], ["Br", "4f", 0.5078, 0.25, 0.371], ["Br", "4f", 0.5084, 0.25, 0.9899]], "relaxed_in": "r²SCAN+rVV10", "starting_structure": "a calculated one from the Alexandria database"}, "ground_state": {"method": "r²SCAN+rVV10", "program": "dft", "energy_above_hull_meV_per_atom": 114}, "notes_on_the_results": {"notes": ["By their coarse meshes of k-points, the list's energies can be several meV off.", "The magnetic order is undecided, since the lowest states are too close to rank with confidence. One of them has a net moment of 1.0 μB per formula unit, and the values are for another. Spins are opposed in all of the Ta–Ta pairs at 7.42 Å and in half at 7.65 Å. With its spins parallel, the net moment is 1.00 μB per formula unit, which counts the spin outside the spheres too. The spins lie 7.4 Å or more apart and hardly couple, so they would be paramagnetic at all but the lowest temperatures.", "This is the lowest state found from 12 collinear starts. The list's distances and energies, per Ta, are from rougher runs with fewer k-points, on the structure relaxed from parallel spins. With the full k-points, and relaxed only where that promised a gain, this state lies 0.6 meV per Ta below parallel spins. Relaxing this order promised next to no gain, so its structure is the one to which the parallel start relaxed. The gap depends on the order: in r²SCAN+rVV10 and on the same k-points, another state, with a net moment of 1.0 μB per formula unit, has a gap that is 0.23 eV narrower. The list leaves out further states, from +0.5 up."]}}